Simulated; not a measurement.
{"property": "hyperfine couplings of a paramagnetic defect, as ESR and ENDOR would see them", "host": "rock-salt MgO", "formula": "MgO", "defect": "Hf on a site of Mg", "symbol": "Hf_Mg", "charge": 1, "spin_S": "1/2", "method": "Every coupling is calculated by DFT, and not measured, in the plane-wave PAW program VASP 6.6.1 (a patched build), with the tensors as in Szász, Hornos, Marsman and Gali (Phys. Rev. B 88, 075202). Each is under its method's name: the screened hybrid HSE06; DD-PBE0, an unscreened hybrid with a share of 1/ε∞ = 0.333 of exact exchange (with ε∞ from r²SCAN in our DFT code); the meta-GGA r²SCAN; or the GGA PBEsol. With less exact exchange a trapped carrier tends to spread further. The cell has 160 sites, on r²SCAN's lattice from our DFT code, with the Γ point alone, a cutoff of 405 eV and the PAW files Hf_sv, Mg_pv and O. The starting structure and the spin came from an earlier search over sites, shapes and spins, in r²SCAN and HSE06 in our DFT code. HSE06 relaxed it at that spin, aiming at forces under 0.05 eV/Å. Each method was then made self-consistent at that one structure and spin, from HSE06's orbitals. The contact term includes VASP's perturbative term for the core's polarisation at O, which VASP finds with a GGA's potential in every method. It leaves out the frozen core's polarisation at Hf and Mg. No quadrupole coupling is given for Hf, as the field gradient there depends too much on the PAW file or on spin–orbit coupling. The calculation is scalar-relativistic, with no spin–orbit coupling, and so has no g shift and no orbital term. It has no vibrations either. Nuclear spins, moments and abundances are from EasySpin's table, after Stone (IAEA INDC(NDS)-0658 and 0650).", "lab_check": "Couplings of a host's own d metal, or of a guest like it, with spin in its d shell are hardly checked, and may be as poor as those of other transition metals. For transition-metal guests' own nuclei, the method missed its check against 28 measured couplings: HSE06's median error in a coupling's size was 39%, with 8 within 30%. DD-PBE0's was 39%, r²SCAN's 51% and PBEsol's 48%. Even the 16 d³ and d⁵ ions of V to Fe, which have little orbital moment, were all too small in size in HSE06, by 30 to 57%. The 5 d⁷ and d⁸ ions of Co, Ni and Cu, whose orbital term is left out, were all too large, by 15 to 216%. For nuclei other than transition-metal guests' own, the method passed its check against 73 measured couplings of 45 centres: HSE06's median error in a coupling's size was 7%, with 65 within 30%. DD-PBE0's was 7%, r²SCAN's 10% and PBEsol's 19%. HSE06's median error in 16 measured quadrupole couplings' sizes was 8%, and 58 of 71 centres had the point group of their source's model. Signs weren't checked, and many of the measured values were read from abstracts or from others' tables. Another 8 measured centres have no finished calculation.", "known_error": "In tests in HSE06 on a few centres, the largest coupling of the atom with the most spin changed by up to 7% in a cell twice as large (5 centres, in SiC, AlN, Si₃N₄ and HfO₂), by up to 3% with a higher cutoff and finer grids (9 centres), and by under 1% when relaxed further (10). In the first two of those tests, weaker couplings changed by up to 11% and 6%. All of those were at the Γ point. For five more centres in smaller cells of InGaZnO₄, In₂O₃ and ZnO, three of them at a mean-value point, the higher cutoff and finer grids changed none by over 4%. In narrower gaps the spin reaches further, and the errors are larger: for Se⁺ in Si, in PBEsol, 512 sites on a mesh changed the nearest Si's coupling by about 20%, and a weaker one by over a factor of two. Each PAW file was tested on a few small radicals or free ions, against all-electron X2C in PySCF in the same functional, with the coupling's operator by our own code. Each isotope below has VASP's error in a for the worst test with s-like spin, and for the worst with pure p or d spin, whose a comes from polarisation alone, where there was such a test. Those errors are percentages of the all-electron HSE06 value, and a positive one lies on the side away from zero. With p or d spin, much of r²SCAN's and PBEsol's difference from HSE06 in a is this error in the core's treatment, so b and the atoms' spins compare the functionals more fairly. The field gradients weren't tested in that way. Quadrupole couplings of B, Zn, Ga, Ge and In may be somewhat off. Searching 47 defects again, with three times the random moves, found a state that was over 0.1 eV lower at 5 of their 154 stable charges (3%), all in oxides.", "definitions": "Couplings are for H = S·A·I, with the state's whole spin S, and include the sign of the isotope's magnetic moment. The isotropic part a is the contact term. The axial part b is half of the dipolar principal value of largest size, so an axial tensor has a + 2b along its axis and a − b across it. At g = 2, 28.0 MHz splits a line by 1 mT. Vzz is the electric field gradient's principal value of largest size, and η is |Vxx − Vyy|/|Vzz|. In the methods other than HSE06, b and Vzz are from the principal values whose axes lie nearest to HSE06's. An atom's spin is the net spin, in electrons, of all the space that is nearer to it than to any other atom, so a vacancy's is shared among its neighbours. The parts by angular momentum are those within its PAW sphere, which misses much of a diffuse orbital and can take in some of a neighbour's. Places are in Å from the defect's middle. They and the axes are in the Cartesian frame of the primitive cell below. A small v is a vacancy.", "notes": ["In PBEsol a level is partly filled, or a filled one lies above an empty one, so there the state isn't a gapped ground state at this spin.", "Spin lies in the d shell of Hf. Except in high-spin d⁵ and octahedral d³, the missing orbital term can change its couplings by up to a factor of three, or even their sign."], "structure_in_HSE06": {"in_words": "One Hf lies on a 6-fold site of Mg, with 6 O at 2.08 to 2.17 Å.", "atoms_as_element_x_y_z_spin": ["Hf 0.00 0.00 0.00 0.64", "O 0.00 -2.08 0.00 0.01", "O 0.00 2.09 0.00 0.01", "O 0.00 0.00 2.17 0.06", "O -2.17 0.00 0.00 0.06", "O 2.17 0.00 0.00 0.06", "O 0.00 0.00 -2.17 0.06"]}, "spin_on_all_atoms_by_element": {"HSE06": {"Hf": 0.64, "Mg": 0.07, "O": 0.29}, "DD-PBE0": {"Hf": 0.65, "Mg": 0.06, "O": 0.28}, "r²SCAN": {"Hf": 0.64, "Mg": 0.06, "O": 0.3}, "PBEsol": {"Hf": 0.45, "Mg": 0.21, "O": 0.34}}, "isotopes": {"¹⁷⁷Hf": {"I": "7/2", "γ/2π_MHz/T": 1.728, "Q_barn": 3.37, "natural_abundance_percent": 18.6, "tests_on_radicals": {"with pure d spin": "none", "with s-like spin": {"all_electron_a_in_HSE06_MHz": 511, "VASP's_error_percent": {"HSE06": 10, "r²SCAN": 10, "PBEsol": 12}}, "VASP's_error_in_b_in_HSE06_percent": -7}}, "¹⁷O": {"I": "5/2", "γ/2π_MHz/T": -5.774, "Q_barn": -0.0256, "natural_abundance_percent": 0.038, "tests_on_radicals": {"with s-like spin": {"all_electron_a_in_HSE06_MHz": -275, "VASP's_error_percent": {"HSE06": 3, "r²SCAN": 15, "PBEsol": 6}}, "with pure p spin": {"all_electron_a_in_HSE06_MHz": -58.8, "VASP's_error_percent": {"HSE06": 5, "r²SCAN": 69, "PBEsol": 19}}, "VASP's_error_in_b_in_HSE06_percent": 2}}, "²⁵Mg": {"I": "5/2", "γ/2π_MHz/T": -2.608, "Q_barn": 0.199, "natural_abundance_percent": 10.0, "tests_on_radicals": {"with s-like spin": {"all_electron_a_in_HSE06_MHz": -177, "VASP's_error_percent": {"HSE06": 0, "r²SCAN": -6, "PBEsol": 0}}, "VASP's_error_in_b_in_HSE06_percent": 1}}}, "about_the_shells": "No symmetry was imposed on the runs. The approximate point group has those of the crystal's operations that keep the nearby atoms within 0.07 Å (0.2 Å in a flexible network, if its bonds match), and the main spins and their couplings within 15%, in HSE06 or on a mesh if one was run. Spins and tensors are averaged over it, since the supercell and its k-point often have less symmetry than the defect. Where they split like nuclei by more than that, the group found is too low. A shell is the nuclei of one element that lie about as far from the defect's middle and whose principal values match within about 5% of the largest, by symmetry or by chance. Its values are their mean, and its place, neighbours and axis are those of one of them. Only the defect's own atoms, those with the most spin and the most strongly coupled are given, and none that lies nearly as close to the defect's image in the next cell. The values are for one frozen structure, whose spin can be gathered on fewer atoms than ESR finds. A real centre that hops or tunnels between like distortions shows their average, and one on another of the host's sites may differ.", "approximate_point_group": "D4h", "shells": [{"nucleus": "¹⁷⁷Hf", "count": 1, "role": "the defect's own and the one with the most spin in HSE06", "place_Å": "0.00 0.00 0.00", "neighbours": "6 O at 2.08 to 2.17 Å", "spin_on_each_atom": {"HSE06": 0.643, "DD-PBE0": 0.651, "r²SCAN": 0.641, "PBEsol": 0.451}, "spin_in_its_sphere_in_HSE06": {"s": 0.003, "p": 0.004, "d": 0.613}, "isotropic_a_MHz": {"HSE06": -102, "DD-PBE0": -117, "r²SCAN": -95.9}, "axial_b_MHz": {"HSE06": -18.1, "DD-PBE0": -18.3, "r²SCAN": -15.2, "PBEsol": -13.9}, "principal_values_in_HSE06_MHz": [-138, -83.9, -83.9], "axis_of_b_in_HSE06": "0.00 1.00 0.00"}, {"nucleus": "¹⁷O", "count": 4, "place_Å": "2.17 0.00 0.00", "from_the_nearest_atom_with_the_most_spin_Å": 2.17, "neighbours": "5 Mg at 2.07 to 2.14 Å and 1 Hf at 2.17 Å", "spin_on_each_atom": {"HSE06": 0.065, "DD-PBE0": 0.064, "r²SCAN": 0.066, "PBEsol": 0.052}, "spin_in_its_sphere_in_HSE06": {"p": 0.02}, "isotropic_a_MHz": {"HSE06": -0.27, "DD-PBE0": -0.8, "r²SCAN": -6.72, "PBEsol": -11.7}, "core's_part_of_a_in_HSE06_MHz": 4.03, "axial_b_MHz": {"HSE06": -7.29, "DD-PBE0": -7.27, "r²SCAN": -7.17, "PBEsol": -5.42}, "principal_values_in_HSE06_MHz": [-14.8, 7.53, 6.51], "axis_of_b_in_HSE06": "0.00 0.00 1.00", "quadrupole_coupling_eQVzz/h_MHz": {"HSE06": 0.95, "DD-PBE0": 0.94, "r²SCAN": 0.91, "PBEsol": 0.69}, "η_in_HSE06": 0.46}, {"nucleus": "¹⁷O", "count": 2, "place_Å": "0.00 -2.08 0.00", "from_the_nearest_atom_with_the_most_spin_Å": 2.08, "neighbours": "1 Hf at 2.08 Å and 5 Mg at 2.14 to 2.17 Å", "spin_on_each_atom": {"HSE06": 0.005, "DD-PBE0": 0.005, "r²SCAN": 0.005, "PBEsol": 0.006}, "spin_in_its_sphere_in_HSE06": {"p": -0.007}, "isotropic_a_MHz": {"HSE06": 1.6, "DD-PBE0": 1.8, "r²SCAN": 0.97, "PBEsol": -11.3}, "core's_part_of_a_in_HSE06_MHz": -1.22, "axial_b_MHz": {"HSE06": -0.74, "DD-PBE0": -0.74, "r²SCAN": -0.71, "PBEsol": -0.54}, "principal_values_in_HSE06_MHz": [2.33, 2.33, 0.12], "axis_of_b_in_HSE06": "0.00 1.00 0.00", "quadrupole_coupling_eQVzz/h_MHz": {"HSE06": 0.77, "DD-PBE0": 0.76, "r²SCAN": 0.79, "PBEsol": 0.75}, "η_in_HSE06": 0.0}, {"nucleus": "¹⁷O", "count": 8, "place_Å": "4.21 0.00 -2.11", "from_the_nearest_atom_with_the_most_spin_Å": 4.71, "neighbours": "6 Mg at 2.08 to 2.11 Å", "spin_on_each_atom": {"HSE06": 0.001, "DD-PBE0": 0.001, "r²SCAN": 0.001, "PBEsol": 0.002}, "isotropic_a_MHz": {"HSE06": -1.34, "DD-PBE0": -1.21, "r²SCAN": -1.64, "PBEsol": -9.46}, "core's_part_of_a_in_HSE06_MHz": 0.06, "axial_b_MHz": {"HSE06": -0.21, "DD-PBE0": -0.21, "r²SCAN": -0.23, "PBEsol": -0.17}, "principal_values_in_HSE06_MHz": [-1.75, -1.15, -1.12], "axis_of_b_in_HSE06": "0.81 0.00 -0.58", "quadrupole_coupling_eQVzz/h_MHz": {"HSE06": 0.14, "DD-PBE0": 0.14, "r²SCAN": 0.14, "PBEsol": 0.08}, "η_in_HSE06": 0.18}, {"nucleus": "²⁵Mg", "count": 4, "place_Å": "2.14 0.00 -2.14", "from_the_nearest_atom_with_the_most_spin_Å": 3.02, "neighbours": "6 O at 2.08 to 2.14 Å", "spin_on_each_atom": {"HSE06": 0.011, "DD-PBE0": 0.01, "r²SCAN": 0.01, "PBEsol": 0.012}, "spin_in_its_sphere_in_HSE06": {"d": 0.002}, "isotropic_a_MHz": {"HSE06": 0.71, "DD-PBE0": 0.83, "r²SCAN": 0.63, "PBEsol": -2.63}, "axial_b_MHz": {"HSE06": -0.19, "DD-PBE0": -0.18, "r²SCAN": -0.17, "PBEsol": -0.15}, "principal_values_in_HSE06_MHz": [0.9, 0.89, 0.33], "axis_of_b_in_HSE06": "0.71 0.00 -0.71", "quadrupole_coupling_eQVzz/h_MHz": {"HSE06": 1.13, "DD-PBE0": 1.18, "r²SCAN": 1.09, "PBEsol": 1.23}, "η_in_HSE06": 0.69}], "agreement_between_methods": {"about": "Each is against HSE06. The overlap is 1 − Σ|s − s′|/Σ(|s| + |s′|) over all atoms, and is 1 where their spins are the same. The counts and the mean are over the shells above that have a principal value of 5 MHz or more in HSE06, and the mean is of the changes' sizes, in the principal value whose axis lies nearest to that of HSE06's largest.", "DD-PBE0": {"overlap_of_the_atoms'_spins": 0.99, "shells_with_the_same_sign_of_a": "2 of 2", "same_strongest_shell": true, "mean_change_in_the_largest_principal_value_percent": 7}, "r²SCAN": {"overlap_of_the_atoms'_spins": 0.99, "shells_with_the_same_sign_of_a": "2 of 2", "same_strongest_shell": true, "mean_change_in_the_largest_principal_value_percent": 25}, "PBEsol": {"overlap_of_the_atoms'_spins": 0.76, "shells_with_the_same_sign_of_a": "2 of 2", "same_strongest_shell": true, "mean_change_in_the_largest_principal_value_percent": 61}}, "host_crystal": {"space_group": "Fm-3m", "primitive_cell_Å": ["2.1019 -2.1019 0.0000", "-2.1019 0.0000 -2.1019", "2.1019 2.1019 0.0000"], "supercell_matrix": [[1, 4, 5], [-1, -2, 3], [3, -2, -1]], "nearest_image_Å": 12.6}, "run_times": ["a rough start in PBEsol or PBEsol+U, an HSE06 relaxation, and the couplings in HSE06 and then in the three other methods, in VASP (160 atoms): 5,542 s on 16 vCPUs (AMD EPYC)."]}